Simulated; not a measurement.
{"formula": "Cs2Pd2Tl", "space_group": "R-3m", "property": "Bader charges", "method": {"name": "r²SCAN+rVV10, with Bader's analysis of the density", "program": "our DFT code", "known_error": "In our tests on over 100 crystals, our DFT code's and VASP's mean charges of an element differed by 0.01 e in the median, and by about 0.3 e at most, in perchlorates, where our DFT code's match a calculation with all the electrons."}, "notes": ["A Bader charge is not an oxidation state: in a salt it's usually smaller, and in an alloy it also counts how the atoms share the space.", "Our own script averages the atoms' charges, and gives any maximum of the density on a bond between two like atoms of a non-metal or metalloid to those atoms.", "The values leave out spin–orbit coupling."], "caution": "Some of these results are doubtful; see the notes after them.", "values": {"mean_charges_e": null}, "structure": {"cell": {"a": 4.736, "c": 32.94}, "sites": [["Cs", "6c", 0, 0, 0.4226], ["Pd", "6c", 0, 0, 0.3234], ["Tl", "3a", 0, 0, 0]], "relaxed_in": "r²SCAN+rVV10", "starting_structure": "a calculated one from the Alexandria database"}, "ground_state": {"method": "r²SCAN+rVV10", "program": "our DFT code", "energy_above_hull_meV_per_atom": 0, "magnetic_order": "ferromagnetic", "kind_of_order_is_decided_in_this_method": false}, "notes_on_the_results": {"notes": ["A run for this analysis departs from the ground state's: a moment differs by 0.19 μB. So one of the two isn't converged, or they are in different states. For that reason its figures, which follow, don't count as the crystal's values.", "Bader charges, in e, as each element's mean: Cs +0.49, Pd −0.48 and Tl +0.04.", "The density has maxima away from the nuclei, whose 0.06 electrons per formula unit belong to no atom.", "The atoms' regions have mean volumes, in Å³, of: Cs 64.1, Pd 25.0 and Tl 28.4. They leave out 3% of the cell, where the density is under 0.001 electrons per bohr³ or belongs to no atom.", "The remaining notes are on the crystal's structure and ground state.", "The magnetic order is undecided, since a rougher run with opposed spins, which are slight within the atomic spheres, ended near or below parallel spins and wasn't followed up. DFT often gives a metal weak moments that the real one lacks, so this one's may not be real."]}, "run_times": {"this_property": ["Our DFT code, r²SCAN+rVV10 single point with Bader charges (5 atoms, 512 k-points, spin-polarised): 22 s on 16 vCPUs (AMD EPYC)."]}}